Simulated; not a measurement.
{"formula": "Ba4Ag3Ge20", "space_group": "Pm-3n", "property": "relaxed structure and ground state", "method": {"name": "rVV10", "program": "VASP 6.6.1", "in_general": "The crystal is relaxed with density functional theory in VASP, a plane-wave PAW code, using rVV10, a nonlocal van der Waals functional, with spin. DFT starts from a learned potential's guess (PET-MAD or PET-OMat) where that lies near the starting structure, and from the starting structure too where the guess goes far. A few collinear magnetic orders are tried wherever a moment survives, and the relaxation keeps the starting symmetry unless such an order lowers it. All this is at 0 K, for perfectly ordered crystals, without zero-point energy, spin–orbit coupling or a Hubbard U. VASP gives the energies, forces and stresses, and our own optimiser moves the atoms and the cell, with the stress corrected for the finite cutoff."}, "structure": {"cell": {"a": 11.095}, "sites": [["Ba", "2a", 0, 0, 0], ["Ba", "6c", 0.25, 0, 0.5], ["Ag", "6d", 0.25, 0.5, 0], ["Ge", "16i", 0.1829, 0.1829, 0.1829], ["Ge", "24k", 0, 0.1151, 0.3082]], "relaxed_in": "rVV10", "starting_structure": "a calculated one from the Materials Project", "before_relaxation": {"space_group": "Pm-3n", "cell": {"a": 11.02}, "sites": [["Ba", "2a", 0, 0, 0], ["Ba", "6c", 0.25, 0, 0.5], ["Ag", "6d", 0.25, 0.5, 0], ["Ge", "16i", 0.1829, 0.1829, 0.1829], ["Ge", "24k", 0, 0.1152, 0.3073]]}}, "values": {"volume_Å3_per_atom": 25.29, "density_g_per_cm3": 5.66, "formation_energy_eV_per_atom": -0.272, "band_gap_eV": 0.0, "magnetic_order": "none"}, "notes_on_the_results": {"notes": ["Relaxed Ba₄Ag₃Ge₂₀: space group Pm-3n, 54 atoms in the primitive cell, 25.29 Å³ per atom, 5.66 g/cm³", "Neighbours: Ba1 has 20 Ge (8 at 3.51 and 12 at 3.65 Å). Ba2 has 16 Ge (8 at 3.72 and 8 at 4.13 Å) and 4 Ag at 3.92 Å [4 more Ge at 4.32 Å]. Ag has 4 Ge at 2.60 Å and 4 Ba at 3.92 Å. Ge1 has 4 Ge (3 at 2.57 and 1 at 2.58 Å), 4 Ba (1 at 3.51 and 3 at 4.13 Å) and 3 Ag at 4.13 Å [9 more Ge at 4.06 to 4.17 Å]. Ge2 has 3 Ge (1 at 2.55 and 2 at 2.57 Å), 1 Ag at 2.60 Å and 3 Ba (1 at 3.65 and 2 at 3.72 Å) [1 more Ba at 4.32 Å].", "Formation energy: −0.272 eV per atom, from bcc Ba (space group Im-3m), fcc Ag (space group Fm-3m) and Ge (space group Fd-3m).", "Magnetism: no moments survive from a start with parallel spins.", "Band gap (rVV10): none, so it is a metal. The density of states at the Fermi level, averaged over about 0.1 eV, is 0.30 per eV per atom."]}, "run_times": {"this_calculation": ["The learned potential PET-MAD, first guess at the structure, which DFT may not use (54 atoms): 9 s on 4 vCPUs (AMD EPYC).", "VASP, rVV10 single point, 2 runs (54 atoms): 11 min (4 k-points, spin-polarised, light settings) and 17 min (32 k-points) on 32 vCPUs (AMD EPYC).", "The learned potential PET-OMat, finite-difference Hessian to precondition DFT's relaxation (54 atoms): 10 s on 4 vCPUs (AMD EPYC).", "VASP, rVV10 relaxation (54 atoms, 3×3×3 k-mesh, 8 steps): 72 min on 32 vCPUs (AMD EPYC).", "VASP, rVV10 single point with band energies (54 atoms, 32 k-points, bands at 26 k-points): 46 min on 32 vCPUs (AMD EPYC).", "Together these used 78 vCPU-hours."]}}